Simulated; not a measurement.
{"what": "Modifying a surface, as before an etch: added H, on bare AlN(10-10)", "coverage": "8 H atoms in the cell, which is 8.6 per nm², or 4/3 for each (1×1) cell of the unreconstructed face", "series": "The coverage changes, through 2, 4, 6, 8, 12 and 18 in the cell.", "method": "Plane-wave PAW DFT in our DFT code, with a smooth cutoff centred on 570 eV, a Γ-centred 2×2 mesh, a dipole correction, and Gaussian smearing of 0.02 eV, extrapolated to zero. Slabs and gases were relaxed in r²SCAN+rVV10. RPBE, rev-vdW-DF2 and HSE06 are single points on the r²SCAN+rVV10 structures and lattice, and of those only rev-vdW-DF2 has dispersion. The cell keeps the untreated lattice, so a modified layer can be strained. Energies have no zero-point, thermal or spin–orbit terms, and none is a barrier. Each slab's energy had a search for lower electronic states, spin-polarised ones included (a lighter one in HSE06). Each gas is the lowest of a few shapes, in each functional's own lowest spin, which needn't be the measured ground state.", "starting_surface": "Al₄₈N₄₈, over 92.6 Å². The slab was cut from the bulk crystal, with 4 bilayers and a bare, relaxed back. The lowest 2 are held.", "search": "Basin hopping with short anneals, on the learned potentials PET-MAD-XS and PET-MAD-S (1.6), which have no spin, tried 10,184 structures, with the added atoms on the surface, in its bonds and beneath it. The lowest structures on like materials, at a lower coverage (repeated at other sites) and with other added elements were also tried here, first on a learned potential. The surface's own atoms could move, but none was added or lost. A structure didn't count if a molecule had come off (but for a hydride that hydrogen bonds hold), if two like added atoms had bonded, if one lay among the held atoms, or if it stood over 6 Å above the starting top. DFT calculated 16 of them and relaxed 3, with PET-MAD-S choosing the optimiser's steps. The lowest in this cell needn't be the real surface's form, nor one that it can reach.", "known_errors": "This surface's values haven't been checked against measurements. On elemental metals, r²SCAN+rVV10 overbound 14 measured adatoms by a mean 12% of their bonds (0.41 eV), and RPBE erred by 5%. Against nine measured enthalpies of reactions among main-group gases, the bare electronic energies were off by a mean 2% (0.16 eV) in r²SCAN+rVV10, 8% in RPBE, 5% in rev-vdW-DF2 and 2% in HSE06. Against four of tungsten's fluorides, which also lack spin–orbit coupling, r²SCAN+rVV10 overbound by a mean 7% (0.9 eV). Removal energies haven't been checked against measurements, and aren't etch rates. They can jump by several eV between coverages, with how well the hole heals. Of about 1,600 whose remaining atoms another calculation also reached, a fifth were over 10% lower with the rest in its lowest known form. RPBE's removal energies can be far below the others'. In one test each on Si, TiN and HfO₂, relaxing the slabs in RPBE at its own volume raised them by 1, 5 and 19% (up to 0.65 eV), which closed under a fifth of that difference. A second search, twice as hard and from another seed, ended over 0.05 eV a cell above or below the first in 3 of 78 plain overlayers, and in 33 of 76 rebuilt layers. Those 33 differed by a median 3% of the mean reaction energy (0.04 eV), and four by over 10%. On the same structures and one k-point, VASP differed from our DFT code by a mean 0.7% in both 173 reaction energies (0.01 eV) and 100 removal energies (0.03 eV).", "lowest_structure_in_r²SCAN+rVV10": "The added atoms lie on the surface, and break none of its back bonds.", "reaction_energies_eV (negative is downhill)": [{"reaction": "1/2 H₂(g) → H(surface)", "mean_from_the_starting_surface": {"r²SCAN+rVV10": -0.9, "RPBE": -0.74, "rev-vdW-DF2": -0.82, "HSE06": -0.89}, "methods_on_its_sign": "they agree", "mean_from_6_to_8_in_the_cell": {"r²SCAN+rVV10": -0.95, "RPBE": -0.78, "rev-vdW-DF2": -0.87, "HSE06": -0.94}}, {"reaction": "H(g) → H(surface)", "mean_from_the_starting_surface": {"r²SCAN+rVV10": -3.23, "RPBE": -3.03, "rev-vdW-DF2": -3.25, "HSE06": -3.16}, "methods_on_its_sign": "they agree"}], "taking_off_an_atom": {"about": "The energy to take one atom of the surface into the gas, alone or with ligands from within 5 Å. PET-MAD-S ranked up to 12 unlike atoms that have enough within that reach, mostly with only their own and the nearest others, and DFT relaxed what the easiest of those left behind. That had no further search, so each value is an upper bound on its reaction's energy in this cell. A lone atom was taken from a modified site. Bonds and moves are net changes, since a like atom can drop into the hole. Only these products were tried.", "from_this_surface": [{"leaves_as": "NH₃(g)", "its_unpaired_electrons_in_r²SCAN+rVV10": 0, "energy_eV": {"r²SCAN+rVV10": 6.09, "RPBE": 4.85, "rev-vdW-DF2": 5.74, "HSE06": 5.71}, "methods_on_the_sign": "they agree", "bonds_cut": {"Al–N": 3, "Al–H": 2}, "its_ligands": "It had 1 of its 3 ligands, and took 2 from other atoms.", "atoms_tried": 4, "largest_move_of_the_rest_Å": 0.17}]}, "the_modified_layer": {"about": "All in r²SCAN+rVV10, as means over each group. For the surface's own atoms, two numbers are the values before and after the modification. Bonds are judged by distance. A back bond joins two of the starting surface's atoms, other than H and terminal groups, and counts as broken once it's 25% longer or another atom has gone into it. ICOHP (more negative for a stronger covalent bond, and not a bond energy) and the bond order ICOBI come from our DFT code's own, still provisional projection, and compare only between bonds of the same elements. Bader's charges are left out where their basins are in doubt. Löwdin's depend on the projection, and show only trends.", "added_atoms": [{"atoms": "4 H, bonded to 1 Al", "height_over_those_Å": 1.52, "Bader_charge_e": -0.77, "Löwdin_charge_e": -0.22, "H–Al": {"length_Å": 1.597, "ICOHP_eV": -5.64, "ICOBI": 0.83}}, {"atoms": "4 H, bonded to 1 N", "height_over_those_Å": 0.96, "Bader_charge_e": 0.39, "Löwdin_charge_e": 0.33, "H–N": {"length_Å": 1.024, "ICOHP_eV": -8.61, "ICOBI": 0.85}}], "lowest_and_highest_added_atom_over_the_starting_top_Å": [0.96, 1.62], "mean_distance_to_the_nearest_like_added_atom_Å": {"H": 2.33}, "the_surface's_atoms": [{"atoms": "4 Al, bonded to 1 H of the added atoms", "rise_Å": 0.3, "Bader_charge_e": [2.43, 2.45], "change_of_Löwdin_charge_e": -0.23, "back_bonds_an_atom": {"before": 3.0, "kept": 3.0}, "kept_back_bonds": {"to": "N", "length_Å": [1.81, 1.9], "ICOHP_eV": [-6.41, -5.18], "ICOBI": [0.776, 0.591]}}, {"atoms": "4 N, bonded to 1 H of the added atoms", "rise_Å": 0.0, "Bader_charge_e": [-2.42, -2.07], "change_of_Löwdin_charge_e": 0.09, "back_bonds_an_atom": {"before": 3.0, "kept": 3.0}, "kept_back_bonds": {"to": "Al", "length_Å": [1.804, 1.892], "ICOHP_eV": [-6.81, -5.46], "ICOBI": [0.797, 0.584]}}], "broken_back_bonds_in_the_cell": 0}, "levels_eV": {"about": "The edges are the highest filled and lowest empty levels on the mesh, from the vacuum over the top face. The whole slab's are often states of its untreated back, so the upper half's take only levels with a third or more of their weight above about the starting slab's middle, and can jump by 1 eV or more as a level crosses that share. They are a thin slab's, which may be surface states, and aren't the bulk's ionisation energy or electron affinity.", "edges": {"r²SCAN+rVV10": {"before": {"whole_slab": [-5.83, -2.68], "upper_half": [-5.83, -2.68]}, "after": {"whole_slab": [-6.63, -3.36], "upper_half": [-6.79, -2.43]}}, "HSE06": {"before": {"whole_slab": [-6.3, -2.43], "upper_half": [-6.3, -2.43]}, "after": {"whole_slab": [-7.16, -3.15], "upper_half": [-7.31, -2.18]}}}, "rise_of_the_vacuum_level_over_the_held_atoms'_potential": {"r²SCAN+rVV10": 0.8, "RPBE": 0.81, "rev-vdW-DF2": 0.7, "HSE06": 0.85}}, "other_structures": {"others_that_r²SCAN+rVV10_relaxed_to_within_0.01_to_0.2_eV_a_cell": 0, "some_with_other_sites_or_bonds (which needn't be the next lowest)": [{"r²SCAN+rVV10_energy_above_this_one_eV_a_cell": 1.23, "added_atoms": "4 H bonded to 1 Al; 4 H bonded to 1 N. Broken bonds of the surface's own: 2. New ones: 2."}]}, "structure": {"about": "Relaxed in r²SCAN+rVV10, in Cartesian Å, and without its 48 deepest atoms.", "cell": [[10.556, 0.0, 0.0], [-4.685, 8.773, 0.0], [0.0, 0.0, 28.0]], "added": ["H -1.97 6.84 12.47", "H 0.38 2.45 12.47", "H 3.23 3.98 12.47", "H 0.89 8.36 12.47", "H 4.24 1.98 11.82", "H -0.87 4.89 11.82", "H 1.48 0.50 11.82", "H 1.90 6.36 11.82"], "others": ["Al -2.14 7.30 10.95", "Al 0.60 8.76 10.95", "Al 0.21 2.91 10.95", "Al 2.94 4.37 10.95", "N -0.69 4.59 10.86", "N 1.65 0.20 10.86", "N 4.39 1.66 10.86", "N 2.04 6.05 10.86", "N 7.13 3.12 10.85", "N 4.79 7.51 10.85", "Al 7.96 1.57 10.65", "Al 5.62 5.95 10.65", "Al 8.17 4.37 10.04", "Al 5.51 2.95 10.04", "Al 3.17 7.34 10.04", "Al 5.83 8.76 10.04", "N -0.50 7.53 10.02", "N 1.84 3.15 10.02", "Al 0.38 5.88 10.00", "Al 2.72 1.49 10.00", "N -3.23 6.06 10.00", "N 6.92 0.20 10.00", "N -0.88 1.68 10.00", "N 4.57 4.59 10.00", "N 3.01 0.95 8.23", "N 0.67 5.34 8.23", "Al -0.78 8.05 8.23", "Al 1.56 3.67 8.23", "N -2.06 3.88 8.22", "N 5.74 2.41 8.22", "N -4.40 8.27 8.22", "N 3.39 6.80 8.22", "Al -3.51 6.60 8.20", "Al 4.28 5.12 8.20", "Al 6.63 0.74 8.20", "Al -1.16 2.21 8.20", "Al 6.84 3.66 7.34", "Al 4.50 8.05 7.34", "Al -0.98 5.13 7.33", "Al 4.10 2.21 7.33", "Al 1.76 6.59 7.33", "Al 1.36 0.75 7.33", "N 5.94 5.34 7.33", "N 8.29 0.95 7.33", "N 0.86 8.26 7.32", "N 3.20 3.87 7.32", "N -1.86 6.81 7.32", "N 0.48 2.42 7.32"]}, "run_times": ["r²SCAN+rVV10 relaxation of the starting surface in our DFT code, with other functionals' single points (96 atoms): 544 s on 16 vCPUs (Intel Xeon).", "r²SCAN+rVV10 relaxations of a gas in our DFT code, with other functionals' single points, 3 runs (1 to 4 atoms): 29 to 164 s each on 8 vCPUs (AMD EPYC).", "relaxations with the treatment undone, on the learned potential PET-MAD-S (1.6): 56 s on 16 vCPUs (Intel Xeon).", "HSE06 single points in our DFT code, from r²SCAN+rVV10's states (96 atoms): 525 s on 32 vCPUs (AMD EPYC 9755).", "basin hopping on the learned potentials PET-MAD-XS and PET-MAD-S (1.6), 2 runs (104 atoms): 1,421 to 1,571 s each on 16 vCPUs (AMD EPYC, Intel Xeon).", "r²SCAN+rVV10 relaxations of a coverage's candidates in our DFT code, with other functionals' single points (104 atoms): 608 s on 16 vCPUs (AMD EPYC).", "relaxations with a learned potential, and not DFT, 4 runs (104 atoms): 1 to 2 s each on one shared H100.", "r²SCAN+rVV10 relaxations of the surfaces that products leave behind, in our DFT code, with other functionals' single points (100 atoms): 1,074 s on 16 vCPUs (AMD EPYC).", "HSE06 single points in our DFT code, from r²SCAN+rVV10's states (104 atoms): 35 s on one H100."]}